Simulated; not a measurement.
{"formula": "LiVCoGa", "space_group": "F-43m", "property": "effective masses", "method": {"name": "r²SCAN without spin–orbit coupling or phonons, as the bare bands' conductivity masses, averaged over each edge's carriers at 300 K", "program": "The DFT code and BoltzTraP2 26.3.1", "known_error": "We have no test on the edges of a gap that may lie between d levels, whose masses depend strongly on the functional."}, "notes": ["The distance to the next band is the least at one k-point, among the states within 0.1 eV of the edge.", "The remaining notes are on the crystal's structure and ground state.", "r²SCAN puts the magnetic metals Cr, Fe and Co too low in energy beside many of their compounds, so one that has been made can seem unstable, most of all where that element is among its competing phases.", "In an intermetallic compound, boride, carbide or silicide of a transition metal, the gap in r²SCAN can be too wide as well as too narrow."], "caution": "Some of these results are doubtful; see the notes after them.", "values": {"electron_mass_mₑ": 0.77, "electron_density_of_states_mass_mₑ": 1.7, "effective_density_of_conduction_states_at_300_K_per_cm3": 5.7e+19, "conduction_bottom_at": "X", "distance_to_the_next_conduction_band_eV": 0.2, "hole_mass_mₑ": 0.57, "hole_density_of_states_mass_mₑ": 1.8, "effective_density_of_valence_states_at_300_K_per_cm3": 6e+19, "valence_top_at": "W", "distance_to_the_next_valence_band_eV": 1.22}, "structure": {"cell": {"a": 5.696}, "sites": [["Li", "4a", 0, 0, 0], ["V", "4c", 0.25, 0.25, 0.25], ["Co", "4b", 0.5, 0.5, 0.5], ["Ga", "4d", 0.75, 0.75, 0.75]], "relaxed_in": "r²SCAN", "starting_structure": "a calculated one from the Alexandria database"}, "ground_state": {"method": "r²SCAN", "program": "dft", "energy_above_hull_meV_per_atom": 66, "magnetic_order": "none"}, "notes_on_the_results": {"notes": ["HSE06 puts the conduction bottom at W, so the electrons' masses may differ from these.", "The gap of these bands, 0.75 eV, is well under HSE06's with spin–orbit coupling, 1.33, but HSE06 can overstate the gaps of such compounds, so either may be the nearer."]}, "run_times": {"this_property": ["r²SCAN single point with band energies, 6 runs (4 atoms, 8×8×8 k-mesh): from 7 s (bands at 47 k-points) to 15 s (bands at 320 k-points) on 4 vCPUs (Intel Xeon), summing to 61 s.", "BoltzTraP2, band interpolation and Boltzmann transport (4 atoms, 6 bands, 396 irreducible k-points): 49 s on 4 vCPUs (AMD EPYC).", "Together these used 7.3 vCPU-minutes."]}}